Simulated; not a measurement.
{"formula": "V2O5", "space_group": "Pnma", "property": "orbital make-up of the electronic states", "method": {"name": "r²SCAN+rVV10, with Löwdin's projections of the states", "program": "our DFT code", "known_error": "In our tests on 61 crystals, our DFT code and VASP agreed within 0.05 eV on a centre and 1 point on a share nine times in ten, but another choice of orbitals often changes a share by 10 to 60% of itself, and typically moves a centre by 0.1 eV, or by 0.3 for an early metal's d and 0.7 for a metal's p."}, "notes": ["Our DFT code projects the states on free atoms' orbitals, made orthogonal by Löwdin's method, and our own script averages over energy, so counts and shares are approximate.", "A shell's centre is the mean energy of the middle 80% of its filled states, over all its element's atoms, and its marks are the means around their 10% and 90% points. Its count includes its share of the bonds, so a formally empty shell has one too.", "What a shell has below the lowest energy that is counted, as in the 2s bands of N, O and F, is left out, so its count can be short.", "Energies are from the valence-band top, and states are counted down to −12 eV. A shell may have gaps between its marks, so its centre is a mean and needn't be a level. Weight in a distant band can pull a mark far out, and the centre too.", "The shares of the highest filled and the lowest empty state are means over any states that are degenerate with them. Those within 0.3 eV can differ, since a flatter band nearby can outweigh that state.", "The rest of the states lies in shells that aren't named, such as most elements' outer s, or in no orbital, as between the atoms. Most metals' empty p shells aren't projected on, so their neighbours' counts and shares take in part of that weight.", "The remaining notes are on the crystal's structure and ground state.", "A crystal with this formula and space group has been made, but this one began from another, predicted structure, and needn't have the same arrangement of atoms.", "In our tests on thirteen oxides of pentavalent V, the gap in r²SCAN was from 13% narrower than the measured one to 30% wider, and more often wider."], "caution": "The crystal's structure or ground state is in some doubt; see the notes after the results.", "structure": {"cell": {"a": 9.038, "b": 5.846, "c": 7.62}, "sites": [["V", "4c", 0.079, 0.25, 0.1822], ["V", "4c", 0.3211, 0.25, 0.8452], ["O", "4c", 0.192, 0.25, 0.7076], ["O", "4c", 0.2435, 0.25, 1.0592], ["O", "4c", 0.4378, 0.25, 0.4423], ["O", "8d", 0.0757, 0.4958, 0.316]], "relaxed_in": "r²SCAN+rVV10", "starting_structure": "a calculated one from the Materials Project"}, "values": {"filled_shells": {"V 3d": {"electrons_per_atom": 2.9, "centre_eV": -2.93, "lower_mark_eV": -4.1, "upper_mark_eV": -1.2}, "O 2p": {"electrons_per_atom": 4.7, "centre_eV": -2.01, "lower_mark_eV": -3.9, "upper_mark_eV": -0.5}}, "shares_within_0.3_eV_of_the_valence_band_top_percent": {"O 2p": 97, "V 3d": 2, "the rest": 1}, "shares_within_0.3_eV_of_the_conduction_band_bottom_percent": {"V 3d": 82, "O 2p": 14, "the rest": 3}, "shares_of_the_highest_filled_state_percent": {"O 2p": 98, "V 3d": 1, "the rest": 1}, "shares_of_the_lowest_empty_state_percent": {"V 3d": 84, "O 2p": 11, "the rest": 4}}, "ground_state": {"method": "r²SCAN+rVV10", "program": "our DFT code", "energy_above_hull_meV_per_atom": 55, "magnetic_order": "none"}, "notes_on_the_results": {"notes": ["The remaining notes are on the crystal's structure and ground state.", "The crystal's relaxation moved far from the starting structure.", "The crystal lies 55 meV per atom above another structure of this formula, one from our own calculations in space group P4/n.", "Another structure of this formula, a measured one (COD 2020756) in space group Pmmn, lies 42 meV per atom below the crystal."]}, "run_times": {"this_property": ["Our DFT code, r²SCAN+rVV10 single point with density of states (28 atoms, 60 k-points, 480-point k-mesh for the density of states): 31 s on 16 vCPUs (AMD EPYC)."]}}